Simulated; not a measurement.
{"formula": "Sn4Se3S", "space_group": "Pmn2_1", "property": "relaxed structure and formation energy", "method": {"name": "r²SCAN+rVV10", "program": "our DFT code"}, "notes": ["The values with spin–orbit coupling rest on a further run, with no atom moved. All the others leave it out. In our tests on six compounds, our DFT code and VASP differed by 0.01 eV per atom on average in the coupling's effect on the formation energy.", "The hull is built from a list of measured and predicted phases of these elements, in the same method. Most of those were relaxed by a learned potential and then loosely by DFT, which in a few left the potential's cell as it was.", "A label such as Sn1 counts that element's sites, in the structure's order.", "The formation energy is relative to grey Sn, trigonal Se and orthorhombic S₈."], "caution": "Some of these results are doubtful; see the notes after them.", "structure": {"cell": {"a": 11.904, "b": 6.055, "c": 6.002}, "sites": [["Sn", "2a", 0, 0.2354, 0], ["Sn", "2a", 0, 0.7714, 0.4816], ["Sn", "4b", 0.2455, 0.7644, 0.0001], ["Se", "2a", 0, 0.2334, 0.5262], ["Se", "4b", 0.2495, 0.7683, 0.5235], ["S", "2a", 0, 0.7989, 0.0332]], "relaxed_in": "r²SCAN+rVV10", "before_relaxation": {"source": "a calculated one from the Alexandria database", "space_group": "Pmn2_1", "cell": {"a": 12.035, "b": 6.048, "c": 6.05}, "sites": [["Sn", "2a", 0, 0.2273, 0], ["Sn", "2a", 0, 0.7611, 0.4795], ["Sn", "4b", 0.246, 0.7538, 0.0004], ["Se", "2a", 0, 0.242, 0.5172], ["Se", "4b", 0.2498, 0.7537, 0.5164], ["S", "2a", 0, 0.7769, 0.0287]]}}, "values": {"formation_energy_eV_per_atom": -0.433, "energy_above_hull_meV_per_atom": 56, "cohesive_energy_eV_per_atom": 3.56, "band_gap_eV": 0.49, "gap_is_direct": true, "least_direct_gap_eV": 0.49, "density_g_per_cm3": 5.71, "volume_Å3_per_atom": 27.04, "magnetic_order": "none", "formation_energy_with_spin_orbit_eV_per_atom": -0.423, "band_gap_with_spin_orbit_eV": 0.4, "least_direct_gap_with_spin_orbit_eV": 0.4, "dimensions_of_bonding": 3, "is_polar": true, "nearest_neighbours_Å": {"Sn–S": 2.65, "Sn–Se": 2.81}, "neighbours": {"Sn1": "1 S at 2.65 Å and 4 Se (1 at 2.84, 2 at 2.99 and 1 at 3.16 Å) [SnSSe₄ square pyramid]", "Sn2": "2 S at 2.70 and 3.32 Å and 4 Se (1 at 2.81, 2 at 2.98 and 1 at 3.27 Å) [SnS₂Se₄ octahedron, uneven bonds, angles 82 to 98°]", "Sn3": "5 Se at 2.83 to 3.23 Å and 1 S at 2.94 Å [SnSe₅S octahedron, uneven bonds, angles 86 to 95°]", "Se1": "6 Sn at 2.81 to 3.27 Å", "Se2": "6 Sn at 2.83 to 3.23 Å", "S": "5 Sn (4 at 2.65 to 2.94 and 1 at 3.32 Å)"}, "lowest_mixture_of_other_formulas": [{"formula": "SnSe", "space_group": "Pnma", "share_of_atoms": 0.75, "formation_energy_eV_per_atom": -0.478, "structure_is_from": "the Materials Project"}, {"formula": "SnS", "space_group": "Pnma", "share_of_atoms": 0.25, "formation_energy_eV_per_atom": -0.522, "structure_is_from": "the Materials Project"}], "energy_above_that_mixture_meV_per_atom": 56}, "measured": ["Measured on Sn4Se3S (alloy, Pnma): band gap 0.94 eV (300 K).", "Measured on Sn4Se3S (alloy, Pnma): band gap 0.99 eV (77 K)."], "notes_on_the_results": {"notes": ["DFT reaches this structure both by itself and after a learned potential has taken the relaxation's first steps. No distortion of lower symmetry was looked for, except any that an order of spins or orbitals brings, so the crystal may be unstable against one.", "With a gap as narrow as this crystal's, r²SCAN+rVV10 can put the wrong valley lowest, as it does in Ge.", "Through its 4 Se and 1 S, Sn1 shares edges with 8 Sn, and corners with 8 Sn (Sn–Se–Sn 85 to 180°). Through its 4 Se and 2 S, Sn2 shares edges with 10 Sn, and corners with 8 Sn (Sn–Se/S–Sn 85 to 174°). Through its 5 Se and 1 S, Sn3 shares edges with 11 Sn, and corners with 7 Sn (Sn–Se/S–Sn 88 to 178°).", "The strongest bonds, judged by their lengths, form a three-dimensional network, which would be layers without the Sn–Se bonds of 3.23 Å or more.", "Another structure of this formula, one from OQMD in space group Pm, lies 53 meV per atom below the crystal. That structure has a formation energy of −0.486 eV per atom and 26.6 Å³ per atom, and is listed with 8 atoms in its primitive cell. On its own mesh of k-points, that structure's gap is 1.0 eV in r²SCAN+rVV10 (a full calculation, which looks between those k-points, may find it up to 1 eV narrower, or closed).", "No moments survive from a start with parallel spins.", "The band gap is direct, at a point near k = (0.17, 0.49, 0.43). The valence bands are as high at a point near k = (0.07, 0.5, 0.06), to within 0.01 eV. Here k is in the reciprocal axes of the conventional cell.", "In r²SCAN+rVV10, a gap as narrow as this crystal's is often half the real one, or less."], "on_the_method": {"known_error": "On compounds with a large volume per atom in our tests, it missed measured formation enthalpies by 0.06 eV per atom and volumes by 1.7% on average. Its competing phases and elements may have used any of our builds. Put on one zero, their energies agreed within 0.13 meV per atom in nine of ten, but about one magnetic run in fifty ended in another state."}}, "run_times": {"relaxation_and_ground_state": ["The learned potential PET-MAD, first guess at the structure, which DFT may not use (16 atoms): 14 s on 4 vCPUs (AMD EPYC).", "Our DFT code, r²SCAN+rVV10 single point, 3 runs (16 atoms): from 22 s (36 k-points) to 34 s (24 k-points, spin-polarised) on 4 vCPUs (AMD EPYC), summing to 88 s.", "Our DFT code, r²SCAN+rVV10 relaxation, 7 runs (16 atoms): from 15 s (24 k-points, 6 steps) to 43 s (100 k-points, 8 steps) on 16 vCPUs (AMD EPYC), summing to 3.0 min.", "Our DFT code, r²SCAN+rVV10 single point with band energies, 4 runs (16 atoms, 75 k-points): from 14 s (bands at 27 k-points) to 30 s (bands at 96 k-points) on 16 vCPUs (AMD EPYC), summing to 81 s.", "Our DFT code, r²SCAN+rVV10+SOC single point with band energies (16 atoms, 36 k-points, bands at 15 k-points): 41 s on 16 vCPUs (AMD EPYC).", "Together these used 88 vCPU-minutes."]}}